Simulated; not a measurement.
{"formula": "MnP5O15", "space_group": "P2_1/m", "property": "effective masses", "method": {"name": "r²SCAN+U+rVV10 without spin–orbit coupling or phonons, as the bare bands' conductivity masses, averaged over each edge's carriers at 300 K", "program": "The DFT code and BoltzTraP2 26.3.1"}, "notes": ["The layers lie in the ab plane.", "A carrier's mass is the harmonic mean over directions.", "The distance to the next band is the least at one k-point, among the states within 0.1 eV of the edge.", "A density-of-states mass is that of one band with both spins which would hold as many carriers.", "The moments are held in their order, which a real crystal may have lost at 300 K. Another order, even of nearly the same energy, can halve or double a heavy mass.", "Values are capped at 50 mₑ. A heavier mass is only rough, and the interpolation's noise can make it far too light.", "These masses can depend strongly on the U, and with the same U two codes differed by a quarter in one of our tests. Real carriers in such a crystal may hop as small polarons, which are left out.", "Coordinates of k are in the reciprocal axes of the conventional cell.", "The remaining notes are on the crystal's structure and ground state.", "In our tests on oxides, the gap in r²SCAN with a U missed measured ones by 0.5 eV on average, and was about as often too wide as too narrow.", "r²SCAN+U+rVV10 can choose the wrong magnetic order, or give one to a crystal that really has none."], "caution": "Some of these results are doubtful; see the notes after them.", "values": {"electron_mass_mₑ": "over 50", "electron_masses_by_direction_mₑ": {"along a": "over 50", "along b": "over 50", "normal to the ab plane": "over 50"}, "electron_mass_within_layers_mₑ": "over 50", "electron_density_of_states_mass_mₑ": 22, "effective_density_of_conduction_states_at_300_K_per_cm3": 2.6e+21, "conduction_bottom_at": "near k = (0.26, 0, 0.3)", "distance_to_the_next_conduction_band_of_its_spin_eV": 0.0, "distance_to_the_conduction_bottom_of_the_other_spin_eV": 0.41, "hole_mass_mₑ": 27, "hole_masses_by_direction_mₑ": {"at 21° from a": 18, "at 2° from [101]": 32, "along b": 37}, "hole_mass_within_layers_mₑ": 25, "hole_density_of_states_mass_mₑ": 14, "effective_density_of_valence_states_at_300_K_per_cm3": 1.4e+21, "valence_top_at": "zone-boundary point k = (0.5, 0, 0)", "distance_to_the_next_valence_band_of_its_spin_eV": 0.0, "distance_to_the_valence_top_of_the_other_spin_eV": 0.0}, "structure": {"cell": {"a": 4.934, "b": 13.309, "c": 8.734, "beta": 102.53}, "sites": [["Mn", "2a", 0, 0, 0], ["P", "2e", 0.0255, 0.25, 0.4915], ["P", "4f", 0.1521, 0.0705, 0.682], ["P", "4f", 0.5007, 0.1398, 0.9794], ["O", "2e", 0.3158, 0.25, 0.465], ["O", "2e", 0.4463, 0.25, 0.0329], ["O", "2e", 0.8376, 0.25, 0.3312], ["O", "4f", -0.0229, 0.0263, 0.7898], ["O", "4f", 0.038, 0.6599, 0.4034], ["O", "4f", 0.1899, 0.623, -0.0193], ["O", "4f", 0.2837, 0.0064, 0.5859], ["O", "4f", 0.3388, 0.0697, 0.062], ["O", "4f", 0.3891, 0.1397, 0.799]], "relaxed_in": "r²SCAN+U+rVV10 (U = 1.7 eV on Mn)", "starting_structure": "a calculated one from the Alexandria database"}, "ground_state": {"method": "r²SCAN+U+rVV10", "program": "dft", "energy_above_hull_meV_per_atom": 107, "magnetic_order": "ferromagnetic", "kind_of_order_is_decided_in_this_method": false}, "notes_on_the_results": {"notes": ["The conduction band comes within 0.02 eV of its bottom at the zone-boundary point k = (0.5, 0, 0) too.", "Electrons, whose edge lies at a point near k = (0.26, 0, 0.3): 230 mₑ along a, 1400 along b and 3800 normal to the ab plane, with a harmonic mean of 550. Within the layers the mass runs from 230 mₑ along a to 1400 along b, with a harmonic mean of 390. Their band comes within 0.02 eV of that edge at the zone-boundary point k = (0.5, 0, 0), where the gap counts as direct. Their density-of-states mass, that of one band with both spins which would hold as many carriers as all their valleys do, is 21.8 mₑ. At the edge's own wavevector, the next band of its spin lies 0.01 eV higher. Among the states within 0.1 eV of the edge, that vertical distance falls to zero. The other spin's edge lies about 0.41 eV higher.", "The gap of these bands, 0.86 eV, is well under HSE06's, 2.19, but HSE06 can overstate the gaps of such compounds, so either may be the nearer.", "The remaining notes are on the crystal's structure and ground state.", "The crystal's relaxation moved far from the starting structure.", "The magnetic order is undecided, since the lowest states are too close to rank with confidence."], "on_the_method": {"known_error": "We have no test on magnets or on bands as narrow as its electrons' and holes', whose masses depend strongly on the functional and the U, and whose real carriers often hop as small polarons."}}, "run_times": {"this_property": ["r²SCAN+U+rVV10 single point with band energies, 7 runs (42 atoms, 80 k-points, spin-polarised): from 34 s (bands at 2 k-points) to 2.4 min (bands at 160 k-points) on 16 vCPUs (AMD EPYC), summing to 12 min.", "BoltzTraP2, band interpolation and Boltzmann transport (42 atoms, 16 bands, 51 irreducible k-points): 5 s on 4 vCPUs (AMD EPYC).", "Together these used 3.2 vCPU-hours."]}}